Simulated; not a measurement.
{"formula": "ZnMnP2O7", "space_group": "P-1", "property": "altermagnetism and spin splitting", "method": {"name": "r²SCAN+U (U = 1.7 eV on Mn)", "program": "dft", "known_error": "Its classing of a given order agreed with a second analysis for all 137 antiferromagnets in our tests, so it is as sure as the calculated order and structure."}, "notes": ["The remaining notes are on the crystal's structure and ground state.", "In our tests on oxides of divalent Mn or Ni, the gap in r²SCAN with a U was mostly too narrow, by up to 1.8 eV.", "r²SCAN+U can choose the wrong magnetic order, or give one to a crystal that really has none."], "caution": "The crystal's structure or ground state is in some doubt; see the notes after the results.", "structure": {"cell": {"a": 6.242, "b": 6.696, "c": 7.006, "alpha": 77.03, "beta": 63.78, "gamma": 79.82}, "sites": [["Zn", "2i", 0.1932, 0.1684, 0.3812], ["Mn", "2i", 0.3991, 0.3068, 0.7152], ["P", "2i", 0.1424, 0.6323, 0.1952], ["P", "2i", 0.2645, 0.823, 0.7425], ["O", "2i", 0.0897, 0.7547, 0.9886], ["O", "2i", 0.095, 0.931, 0.6392], ["O", "2i", 0.1103, 0.3431, 0.6235], ["O", "2i", 0.2217, 0.4118, 0.1556], ["O", "2i", 0.3176, 0.7469, 0.2109], ["O", "2i", 0.4012, 0.6335, 0.6451], ["O", "2i", 0.4414, 0.9636, 0.7292]], "relaxed_in": "r²SCAN+U (U = 1.7 eV on Mn)", "starting_structure": "a calculated one from the Materials Project"}, "values": {"is_altermagnet": false, "largest_spin_moment_within_a_sphere_μB": 4.11}, "ground_state": {"method": "r²SCAN+U", "program": "dft", "energy_above_hull_meV_per_atom": 30, "magnetic_order": "antiferromagnetic"}, "notes_on_the_results": {"notes": ["In the calculated order, spins are opposed in all of the Mn–Mn pairs at 3.42 Å. The real crystal's pattern can be another.", "It isn't an altermagnet, since a translation takes one spin's atoms to the other's, which makes the two spins' bands the same at every k-point. None of the orders that were searched is one.", "The remaining notes are on the crystal's structure and ground state.", "The crystal lies 30 meV per atom above another structure of this formula, one from the Materials Project in space group P2_1/c."]}}